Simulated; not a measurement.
{"formula": "V2O5", "space_group": "C2/m", "property": "point defect", "of": {"defect": "V vacancy"}, "method": {"name": "HSE06 supercell at one k-point, with the atoms held where r²SCAN+rVV10 left them after a search in PBEsol, and corrected for its size", "program": "VASP 6.6.1, with our DFT code for the band gap and the permittivities, and pydefect 0.10.1 for the correction", "known_error": "This sort of defect wasn't checked systematically, but donors' levels deeper than 0.1 eV were 0.3 eV from measured ones on average, and anion vacancies' 0.5 eV."}, "notes": ["Charges from +1 to −5 were calculated, in a supercell of 70 atoms whose images lie 10.4 Å apart. There, at one mean-value k-point, away from Γ, VASP relaxed 53 defect structures with PBEsol, and then, with r²SCAN+rVV10, the best at each charge that the defect held. A relaxation stops, often at its first step in the second functional, once it is predicted to gain under 4 meV more in the first or 8 meV in the second, and that gain is counted. One that runs out of steps may have up to 50 meV left. The size correction (after Kumagai and Oba) uses a static permittivity of 5 to 25 by axis.", "The remaining notes are on the crystal's structure and ground state.", "The gap in r²SCAN+rVV10 is typically 20 to 30% too narrow, by our tests."], "caution": "Some of these results are doubtful; see the notes after them.", "values": {"stable_charges": null, "transition_levels": null}, "structure": {"cell": {"a": 11.509, "b": 3.539, "c": 4.241, "beta": 90.38}, "sites": [["V", "4i", 0.1483, 0, 0.1091], ["O", "2a", 0, 0, 0], ["O", "4i", 0.1467, 0, 0.4811], ["O", "4i", 0.3186, 0, 0.9988]], "relaxed_in": "r²SCAN+rVV10", "starting_structure": "a calculated one from the Materials Project"}, "ground_state": {"method": "r²SCAN+rVV10", "program": "our DFT code", "energy_above_hull_meV_per_atom": 15, "magnetic_order": "none"}, "notes_on_the_results": {"notes": ["VASP then ran HSE06 on seven of the defect's structures and on the perfect cell, with the atoms held. Those are the states that were stable in r²SCAN or might become so, and the hybrid hasn't tested any other charge. The valence-band top is the perfect cell's highest level, moved by r²SCAN's step from its k-point to the true top, and the gap of 3.1 eV is HSE06's by our DFT code.", "Its levels in HSE06 aren't settled, since not every run finished soundly.", "Counting from the valence-band top, the study from r²SCAN+rVV10's energies, in the same gap, has (+1/−1) at 1.13 eV; (−1/−2) at 2.52 eV; (−2/−5) at 3.10 eV.", "These further numbers aren't settled. By HSE06's own states, at +1, 0, −1, −2, −4 and −5, (+1/0) lies 1.15 eV above the valence-band top, (0/−1) lies 1.21 eV above the valence-band top and (−1/−2) lies 0.39 eV below the conduction-band bottom.", "The remaining notes are on the crystal's structure and ground state.", "The crystal's relaxation began in space group P-1 with 14 atoms in the primitive cell, and ended within 0.03 Å of the higher symmetry of space group C2/m.", "The crystal lies 15 meV per atom above another structure of this formula, one from our own calculations in space group P4/n."]}, "run_times": {"this_property": ["Our DFT code, r²SCAN single point, 2 runs (7 atoms): 4 s (120 k-points) and 8 s (480 k-points) on 4 vCPUs (AMD EPYC).", "Our DFT code, r²SCAN single point with band energies, 3 runs (7 atoms): from 4 s (192 k-points, bands at 4 k-points) to 7 s (120 k-points, bands at 165 k-points) on 4 vCPUs, summing to 16 s.", "Our DFT code, HSE06 single point with band energies (7 atoms, 120 k-points, bands at 3 k-points): 30 s on 16 vCPUs (AMD EPYC).", "Our DFT code, r²SCAN DFPT Γ-point phonons, permittivity and Born charges with their ground state (7 atoms, 200 k-points, further k-points of its own for the field's response): 40 s on 4 vCPUs (Intel Xeon 6975P-C).", "pydefect, finite-size charge corrections, 71 runs: 2 to 6 s each on 4 vCPUs (AMD EPYC), summing to 3.2 min.", "Its runs, timed or not, include those on the perfect crystal, and the semilocal search for the defect's structures."]}}